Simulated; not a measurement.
{"material": "amorphous Si₇₇Al₂₃ oxynitride with 28% N", "family": "silicate glasses and oxynitrides", "design": {"base": "Si", "second": "Al", "second_percent": 23, "third": null, "third_percent": 0, "fourth": null, "fourth_percent": 0, "nitrogen": 28}, "nominal_atomic_percent": {"Al": 8.67, "N": 17.45, "O": 44.87, "Si": 29.02}, "method": "The learned potential PET-MAD-S 1.6 cooled 6 melts of about 100 atoms (starting temperature 3800 to 4400 K) at 84 to 97 K/ps, with its pressure corrected to DFT's, to 45% of their starting temperature, and then to 300 K in a few ps. r²SCAN+rVV10 then relaxed each glass's atoms and volume at 0 K. Springs kept the hot anions from pairing. So fast a quench leaves more disorder than a real glass has, and the composition may really crystallise or unmix. VASP then calculated the cells in r²SCAN+rVV10 at one k-point, without spin. A cell counts as relaxed if no force is over 0.15 eV/Å. A learned potential proposes how the ions follow a strain or a field, and directions in which it slides are pinned. That can leave one cell's modulus a fifth too high. The moduli are Voigt's averages, an upper bound. Neighbours are counted within 1.32 times the cation's usual distance to its three nearest anions, and their means are over the cations. The mean bond length averages each kind of bond's median. The formation energy is from the elements' crystals and molecules, whose runs had their own cutoff and k-meshes, with no correction. The electrons' responses are plain r²SCAN's. The spectrum is of independent electrons on a finer mesh, with the empty bands raised by HSE06's shift. Tauc's line is fitted where α is 30,000 to 200,000 per cm, and no gap is given where it ends well below the cells' lowest transitions. The index is at 633 nm, from ε∞ in a finite field, with that spectrum's dispersion.", "check_against_measurements": {"summary": "Against measurements on dense films and bulk glasses of oxides and oxynitrides, this method's mean error, and its root-mean-square error in a change, were: density 1% low and 5% (45 cases); Young's modulus 18% low and 21% (29 cases); index 1% high and 3% (34 cases); dielectric constant κ 3% low and 37% (76 cases); Tauc gap 13% low and 23% (31 cases, and 1 with no value). Over amorphous materials of all sorts, they were 1% high and 2% for 50 bond lengths, and 1% high and 13% for 53 coordination numbers. No formation energy or thermal conductivity was compared.", "properties": {"density": {"bar": "met", "least_change_taken_as_resolved": "12%"}, "Young's modulus": {"bar": "missed, with an error in a change of 21% (23% among films), against a bar of 11% and 64% for predicting no change", "least_change_taken_as_resolved": "26%"}, "refractive index": {"bar": "missed, with an error in a change of 4.1% among films, against a bar of 3.5% and 19% for predicting no change", "least_change_taken_as_resolved": "7%"}, "dielectric constant κ": {"bar": "missed, with an error in a change of 37% (45% among films), against a bar of 15% and 90% for predicting no change", "least_change_taken_as_resolved": "57%"}, "Tauc gap": {"bar": "missed, with an error in a change of 23%, against a bar of 9% and 39% for predicting no change", "least_change_taken_as_resolved": "26%"}, "mean bond length": {"bar": "missed, with an error in a change of 2.7% among films, against a bar of 2% and 22% for predicting no change", "least_change_taken_as_resolved": "4%"}, "mean coordination number": {"bar": "missed, with an error in a change of 13% (15% among films), against a bar of 10% and 69% for predicting no change", "least_change_taken_as_resolved": "17%"}}}, "density_g_per_cm3": {"mean": 2.698, "standard_error": 0.038, "cells": 6}, "youngs_modulus_gpa": {"mean": 127.075, "standard_error": 6.841, "cells": 6}, "refractive_index": {"mean": 1.69, "standard_error": 0.012, "cells": 4}, "static_dielectric_constant": {"mean": 6.223, "standard_error": 0.143, "cells": 4}, "tauc_gap_ev": {"mean": 5.301, "standard_error": 0.186, "cells": 4}, "mean_coordination": {"mean": 4.04, "standard_error": 0.011, "cells": 6}, "mean_bond_length_angstrom": {"mean": 1.701, "standard_error": 0.004, "cells": 6}, "formation_energy_ev_per_atom": {"mean": -2.388, "standard_error": 0.011, "cells": 6}, "reuss_lower_bound_on_youngs_modulus_gpa": 116.446, "neighbours": {"Al": {"N": {"number": 1.519, "median_distance_angstrom": 1.877}, "O": {"number": 2.654, "median_distance_angstrom": 1.795}}, "N": {"Al": {"number": 0.76, "median_distance_angstrom": 1.877}, "Si": {"number": 2.317, "median_distance_angstrom": 1.725}}, "O": {"Al": {"number": 0.515, "median_distance_angstrom": 1.795}, "Si": {"number": 1.683, "median_distance_angstrom": 1.629}}, "Si": {"N": {"number": 1.393, "median_distance_angstrom": 1.725}, "O": {"number": 2.607, "median_distance_angstrom": 1.629}}}, "spectrum": {"note": "Near and below the gap it includes the defect states that so fast a quench leaves.", "photon_energy_ev": [4.3, 4.8, 5.3, 5.8, 6.3, 6.8, 7.3, 7.8, 8.3], "epsilon_2": [0.017, 0.03, 0.056, 0.103, 0.209, 0.332, 0.607, 0.84, 1.237]}, "notes_on_the_results": {"remarks": ["HSE06's highest filled and lowest empty levels at Γ, which may be a defect's, lie 3.81, 3.95, 4.75, 5.02 eV apart in the cells. It puts the six levels on each side of the gap 0.96 eV further apart, on average, than r²SCAN does.", "Tauc's line is fitted to the cells' mean r²SCAN spectrum of independent electrons, raised by that much, where α is 30,000 to 200,000 cm⁻¹. α first reaches 10,000 cm⁻¹ at 5.40 eV and 100,000 cm⁻¹ at 7.20 eV.", "The cells' own indices are 1.708, 1.697, 1.654, 1.701, and those cells' mean density is 2.730 g/cm³."]}, "run_times": ["melt and quench on the learned potential PET-MAD-S 1.6 (with VASP's single points, to correct its pressure), 6 runs (98 to 101 atoms): 5,594 to 6,881 s each on 4 vCPUs (AMD EPYC).", "r²SCAN+rVV10 relaxation in VASP, 6 runs (98 to 101 atoms): 273 to 425 s each on 16 vCPUs (AMD EPYC).", "r²SCAN response to a field in VASP, 4 runs (98 to 101 atoms): 902 to 1,259 s each on 16 vCPUs (AMD EPYC).", "r²SCAN+rVV10 force constants in VASP, 4 runs (98 to 101 atoms): 376 to 1,197 s each on 16 vCPUs (AMD EPYC, Intel Xeon).", "r²SCAN+rVV10 elastic constants in VASP, 6 runs (98 to 101 atoms): 673 to 1,253 s each on 16 vCPUs (AMD EPYC).", "HSE06 levels in VASP, 4 runs (98 to 101 atoms): 85 to 159 s each on 16 vCPUs (AMD EPYC, Intel Xeon).", "r²SCAN optical spectrum in VASP, 4 runs (98 to 101 atoms): 557 to 696 s each on 16 vCPUs (AMD EPYC, Intel Xeon)."]}